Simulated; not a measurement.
{"formula": "InGa2Sb3", "space_group": "Cc", "property": "point defect", "of": {"defect": "Ga on In's site"}, "method": {"name": "DD-RSH-CAM supercell at one k-point, with the atoms held where r²SCAN+rVV10 left them after a search in PBEsol, and corrected for its size", "program": "VASP 6.6.1, with our DFT code for the band gap and the permittivities, and pydefect 0.10.1 for the correction", "known_error": "This sort of defect wasn't checked systematically, but donors' levels deeper than 0.1 eV were 0.4 eV from measured ones on average, and anion vacancies' 0.2 eV."}, "notes": ["Those differ slightly, which adds to the error of any difference between the runs, and can by itself fail a check.", "An electron that might trap itself beside it wasn't sought. Only the nearest neighbours are listed, so longer bonds may be left out.", "The remaining notes are on the crystal's structure and ground state.", "The ground state's two gaps alone don't show whether spin–orbit coupling has inverted the bands.", "With spin–orbit coupling a gap in r²SCAN+rVV10 is usually too narrow, unless the bands are inverted, so it needn't be nearer the real one than the gap without."], "caution": "Some of these results are doubtful; see the notes after them.", "values": {"host_band_gap_eV": 0.74, "stable_charges": [0], "transition_levels": []}, "structure": {"cell": {"a": 7.64, "b": 13.249, "c": 7.629, "beta": 109.3}, "sites": [["In", "4a", 0, 0.0855, 0], ["Ga", "4a", 0.0002, 0.4168, -0.0002], ["Ga", "4a", 0.4995, 0.246, 0.9993], ["Sb", "4a", 0.3652, 0.4079, 0.1119], ["Sb", "4a", 0.3684, 0.2412, 0.6294], ["Sb", "4a", 0.3898, 0.0817, 0.1312]], "relaxed_in": "r²SCAN+rVV10", "starting_structure": "a calculated one from the Alexandria database"}, "ground_state": {"method": "r²SCAN+rVV10", "program": "our DFT code", "energy_above_hull_meV_per_atom": 7, "magnetic_order": "none"}, "notes_on_the_results": {"notes": ["Charges from +2 to −2 were calculated, in a supercell of 48 atoms whose images lie 11.7 Å apart. There, at one mean-value k-point, away from Γ, VASP relaxed 13 defect structures with PBEsol, and then, with r²SCAN+rVV10, the best at each charge that the defect held. A relaxation stops, often at its first step in the second functional, once it is predicted to gain under 4 meV more in the first or 8 meV in the second, and that gain is counted. One that runs out of steps may have up to 50 meV left. The size correction (after Kumagai and Oba) uses a static permittivity of 14.4 to 15.1 by axis, from our DFT code's perturbation theory with r²SCAN. That functional gives this crystal a direct gap of only 0.32 eV, so the permittivity is a rough one, from a coarse k-mesh that avoids the points of high symmetry.", "VASP then ran DD-RSH-CAM on one of the defect's structures and on the perfect cell, with the atoms held. Those are the states that were stable in r²SCAN or might become so, and the hybrid hasn't tested any other charge. The valence-band top is the perfect cell's highest level, moved by r²SCAN's step from its k-point to the true top, and the gap of 0.7 eV is DD-RSH-CAM's by our DFT code. These values leave out spin–orbit coupling, which narrows the ground state's gap by 0.22 eV. DD-RSH-CAM's share of exact exchange falls from 100% at short range to 6% at long range, which is the inverse of the crystal's electronic permittivity, and is half way between at 0.4 Å.", "The defect is neutral at every Fermi level, with no level found in the gap. No positive state was found to be stable in the gap. No negative state was found to be stable in the gap.", "Counting from the valence-band top, the study from r²SCAN+rVV10's energies, in HSE06's gap of 0.6 eV, has no level in the gap.", "At a charge of 0, it has 4 Sb at 2.66 to 2.69 Å, where In had 4 Sb at 2.81 Å.", "The remaining notes are on the crystal's structure and ground state.", "In r²SCAN+rVV10, a gap as narrow as this crystal's is often half the real one, or less."]}, "run_times": {"this_property": ["Our DFT code, r²SCAN DFPT permittivity and Born charges with their ground state (12 atoms, 5×5×5 k-mesh, further k-points of its own for the field's response): 4.3 min on 16 vCPUs (AMD EPYC).", "Our DFT code, RPA@r²SCAN dielectric matrix at one q-point with its ground state (12 atoms, 1 k-point, 1,520 empty bands, 150 eV screening cutoff): 33 s on 16 vCPUs (AMD EPYC).", "Our DFT code, DD-RSH-CAM single point (12 atoms, 36 k-points): 4.0 min on 16 vCPUs (AMD EPYC).", "Our DFT code, DD-RSH-CAM's screened stand-in single point with band energies (12 atoms, 36 k-points, bands at 1 k-point): 4.6 min on 16 vCPUs (AMD EPYC).", "Our DFT code, r²SCAN single point, 2 runs (12 atoms): 6 s (3×3×3 k-mesh) and 38 s (5×5×5 k-mesh) on 4 vCPUs.", "Our DFT code, r²SCAN single point with band energies, 4 runs (12 atoms, 4×4×4 k-mesh): from 13 s (bands at 4 k-points) to 68 s (bands at 94 k-points) on 4 vCPUs, summing to 1.9 min.", "Our DFT code, HSE06 single point with band energies (12 atoms, 36 k-points, bands at 1 k-point): 3.6 min on 16 vCPUs (Intel Xeon).", "Our DFT code, r²SCAN DFPT permittivity and Born charges with their ground state (12 atoms, 3×3×3 k-mesh): 8.5 min on 4 vCPUs (AMD EPYC 9R45).", "Our DFT code, r²SCAN DFPT Γ-point phonons with their ground state (12 atoms, 3×3×3 k-mesh): 3.0 min on one H100 GPU.", "pydefect, finite-size charge corrections, 11 runs: 2 to 3 s each on 4 vCPUs (AMD EPYC), summing to 26 s.", "Its runs, timed or not, include those on the perfect crystal, and the semilocal search for the defect's structures."]}}